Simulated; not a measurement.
{"series": "Capture at the (+3/+2) level of interstitial Ta, in several hosts", "what_changes": "the host", "about": "These values are gathered from the members' own records, and the series may have further members that aren't given here. A pair of members is compared in the methods that have both. The methods disagree on it if two put it in opposite orders, each by more than any stated margin, and it's otherwise too close to tell if one is within that margin. Signs are counted likewise. A percentage is null where the mean size is within the margin. Agreement between methods doesn't show that they're right.", "quantities": [{"quantity": "the level above the valence band, in eV", "methods_and_checks": ["DFT, in supercells of 120 to 224 sites, with the screened hybrid HSE06, r²SCAN with 1/ε∞ of exact exchange (DD-r²SCAN), the middle-range hybrid HISS and plain r²SCAN. Each has its own band edges and its own curves, along the line between the two charges' minima. A small v is a vacancy. HSE06's levels passed their lab check, missing 55 measured ones, mostly in Si, Ge and GaN, by 0.13 eV on average (10% of the gap), while HISS's and r²SCAN's failed it. HSE06's differences within a host missed by 0.14 eV, nearly their own mean size, its only three in oxides were about 0.4 eV too shallow, and no gate oxide or silicon nitride was checked."], "members": [{"member": "Ta_i in 4H-SiC", "HSE06": 1.11, "DD-r²SCAN": 1.16, "HISS": 1.39}, {"member": "Ta_i in wurtzite GaN", "note": "Its own record has further notes. In Ta_i(+3) the added Ta has taken a site of Ga, and the atom between the sites is the Ga that it ousted. In Ta_i(+2) the added Ta has taken a site of Ga, and the atom between the sites is the Ga that it ousted. The search for starts, in HSE06 or r²SCAN, met a state well under its own lowest Ta_i(+3), at this charge or another, in which the host had rearranged further or another defect had formed. That state wasn't taken as a start."}, {"member": "Ta_i in monoclinic HfO₂", "note": "Its own record has further notes.", "HSE06": 3.38, "DD-r²SCAN": 3.8, "HISS": 4.01, "r²SCAN": 2.58}, {"member": "Ta_i in β-Si₃N₄", "HSE06": 0.68, "DD-r²SCAN": 1.13, "HISS": 1.14}]}, {"quantity": "the mean of the two charges' relaxation energies, in eV", "methods_and_checks": ["DFT, in supercells of 120 to 224 sites, with the screened hybrid HSE06, r²SCAN with 1/ε∞ of exact exchange (DD-r²SCAN), the middle-range hybrid HISS and plain r²SCAN. Each has its own band edges and its own curves, along the line between the two charges' minima. A small v is a vacancy. These missed their lab check: 20 in HSE06, mostly in GaN, were too large by 0.17 eV on average (53% of their mean), as an offset and not a factor, though changes within a host were good to 28%."], "members": [{"member": "Ta_i in 4H-SiC", "HSE06": 0.43, "DD-r²SCAN": 0.45, "HISS": 0.48, "r²SCAN": 0.41}, {"member": "Ta_i in wurtzite GaN", "note": "Its own record has further notes. In Ta_i(+3) the added Ta has taken a site of Ga, and the atom between the sites is the Ga that it ousted. In Ta_i(+2) the added Ta has taken a site of Ga, and the atom between the sites is the Ga that it ousted. r²SCAN's rests on an extended curve."}, {"member": "Ta_i in monoclinic HfO₂", "note": "Its own record has further notes.", "HSE06": 0.93, "DD-r²SCAN": 0.99, "HISS": 1.01, "r²SCAN": 0.89}, {"member": "Ta_i in β-Si₃N₄", "HSE06": 0.47, "DD-r²SCAN": 0.48, "HISS": 0.5}]}, {"quantity": "the classical barrier to capturing an electron, in eV, where the level is in the gap and the curves give one under 2.5", "methods_and_checks": ["DFT, in supercells of 120 to 224 sites, with the screened hybrid HSE06, r²SCAN with 1/ε∞ of exact exchange (DD-r²SCAN), the middle-range hybrid HISS and plain r²SCAN. Each has its own band edges and its own curves, along the line between the two charges' minima. A small v is a vacancy. These missed their lab check: half of 16 in HSE06 were 0.12 to 2.3 eV where the measured activation energy is under 0.09, so a high one doesn't show that the real capture is slow."], "members": [{"member": "Ta_i in 4H-SiC", "note": "HSE06's, DD-r²SCAN's, HISS's and r²SCAN's rest on an extended curve."}, {"member": "Ta_i in wurtzite GaN", "note": "Its own record has further notes. In Ta_i(+3) the added Ta has taken a site of Ga, and the atom between the sites is the Ga that it ousted. In Ta_i(+2) the added Ta has taken a site of Ga, and the atom between the sites is the Ga that it ousted. HSE06's, DD-r²SCAN's and r²SCAN's rest on an extended curve.", "r²SCAN": 0.0}, {"member": "Ta_i in monoclinic HfO₂", "note": "Its own record has further notes. r²SCAN's rests on an extended curve."}, {"member": "Ta_i in β-Si₃N₄", "note": "HSE06's is over 2.5."}]}, {"quantity": "the classical barrier to capturing a hole, in eV, where the level is in the gap and the curves give one under 2.5", "methods_and_checks": ["DFT, in supercells of 120 to 224 sites, with the screened hybrid HSE06, r²SCAN with 1/ε∞ of exact exchange (DD-r²SCAN), the middle-range hybrid HISS and plain r²SCAN. Each has its own band edges and its own curves, along the line between the two charges' minima. A small v is a vacancy. These missed their lab check: half of 16 in HSE06 were 0.12 to 2.3 eV where the measured activation energy is under 0.09, so a high one doesn't show that the real capture is slow."], "members": [{"member": "Ta_i in 4H-SiC", "r²SCAN": 0.06}, {"member": "Ta_i in wurtzite GaN", "note": "Its own record has further notes. In Ta_i(+3) the added Ta has taken a site of Ga, and the atom between the sites is the Ga that it ousted. In Ta_i(+2) the added Ta has taken a site of Ga, and the atom between the sites is the Ga that it ousted."}, {"member": "Ta_i in monoclinic HfO₂", "note": "Its own record has further notes."}, {"member": "Ta_i in β-Si₃N₄", "HSE06": 0.02}]}]}